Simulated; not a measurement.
{"title": "Diffusion of Cd through NiSi₂, by Si vacancies", "series": ["Cd in silicides, on a non-metal's site", "Guests in NiSi₂, on the Si site"], "method": "Plane-wave PAW DFT in our DFT code, in a neutral periodic cell of the ideal crystal, of fixed size, at 0 K, with no zero-point energy or spin–orbit coupling. The learned potential PET-MAD-S 1.6 proposed starting structures, and gives none of the values. r²SCAN relaxed them with quicker settings: a 2×2×2 k-mesh, a smearing of 0.2 eV, coarser grids, larger cores for a host's late metals, and plane waves that fade out around 390 eV. r²SCAN's energies are single points at those structures, on a 5×5×5 mesh (interpolated from a coarser one) with that cutoff at 510 eV and a search for lower electronic and magnetic states, and are extrapolated from a smearing of 0.1 eV to none. PBEsol, RPBE and optB86b-vdW gave single points on the coarse mesh, with spin only where r²SCAN has moments and with those structures stretched to each one's own lattice, and take r²SCAN's correction for the mesh.", "search": "The potential found 7 forms and tried 42 paths between them. r²SCAN then made 8 relaxations, screened the saddles that could matter by single points, and made 3 climbing-image elastic bands, from bent starts. No saddle's vibrations were calculated. The search allows one vacancy, within 4.9 Å of the guest, and at most one host atom on a wrong site, so it leaves out clusters of vacancies. This is diffusion through the perfect lattice, while in a real film grain boundaries are often much faster.", "definitions": "The migration barrier is the highest saddle of the lowest path found on which the guest can travel without end, over the defect's lowest form. The pair has to travel as a whole, so the vacancy must also get round the guest, or leave it and come back. A binding energy is positive where the two attract. The activation energies are the highest saddle over the lone guest on its site, with and without the cost of making the vacancy, and hold at low temperature while few guests are paired. But where a vacancy costs less than the binding energy, most guests on these sites are paired in equilibrium, so the one with equilibrium vacancies counts from the pair, and equals the migration barrier. Clusters aren't allowed for. A guest that prefers another sort of site has to pay that difference too. A removed host atom goes to a reservoir at either of two limits. Each is where the host meets that pure element (face-centred cubic Ni; diamond-cubic Si) or, if that comes first, where the other element's vacancies cost nothing. Each method has its own limits, which are named as in r²SCAN. These are outer bounds, which ignore antisites, the host's other compounds and any that the guest would form. A relaxation volume is by how much the defect would swell a free crystal, and directions are on the conventional cell's three axes.", "known_errors": "Against measurements, the main method's activation energies with equilibrium vacancies, taken at a pure element's chemical potential or midway between the two and not at these records' narrower limits, were 51% off on average (2.25 eV, and at worst 101% too high, for Mo in MoSi₂) for 10 cases in TiC, ZrC, NbC, NiAl, MoSi₂, TiSi₂, CoSi₂ and TiN, and 9 were too high. That misses our mark for the values. The other functionals erred alike. The cell's size and the search's limits explain a part. The rest, which wasn't tested, is probably that real samples are off stoichiometry, and diffuse by clusters of defects or along boundaries. So diffusion in a real film may be many decades faster. The barrier wasn't checked apart from the other terms. In tests, a final mesh 1.6 times as dense moved 9 barriers by 0.01 eV on average (0.4% of their size, and 0.03 eV at most), and 21 vacancies' formation energies by 0.03 eV on average (1.4% of their size, and 0.13 eV at most). Cells of twice the size moved 14 barriers by 0.09 eV on average (3.0% of their size, and 0.39 eV at most), and 12 vacancies' formation energies by 0.07 eV on average (2.3% of their size, and 0.29 eV at most). VASP in our DFT code's place moved 7 barriers by 0.01 eV on average (0.3% of their size, and 0.02 eV at most), and 4 vacancies' formation energies by 0.01 eV on average (0.3% of their size, and 0.02 eV at most). The search can miss a lower path or form. Of 53 routes that a test searched again, twice as hard and with other potentials, 4 ended with a saddle or a resting form over 0.1 eV lower, and 2 with one that much higher, by up to 23% of the barrier. Binding energies are less sure in proportion. The denser mesh moved 7 of them by 0.03 eV on average (9% of their size, and 0.06 eV at most), and the larger cells moved 10 by 0.04 eV (10%, and 0.14 eV at most).", "doubts": ["Some of these results are doubtful; see the notes after them."], "host": {"name": "NiSi₂", "structure": "fluorite", "space_group": "Fm-3m (225)", "r²SCAN lattice constants, Å": [5.386, 5.386, 5.386], "r²SCAN bulk modulus, GPa": 161, "supercell": "192 sites, at least 15.23 Å from their images", "formation energy, eV per atom": {"r²SCAN": -0.35, "PBEsol": -0.45, "RPBE": -0.31, "optB86b-vdW": -0.33}, "r²SCAN mean Bader charges, e": {"Ni": -0.97, "Si": 0.49}, "r²SCAN chemical potentials, in eV from the pure elements'": {"Ni-rich (where Si vacancies cost nothing)": {"Ni": -0.71, "Si": -0.17}, "Si-rich": {"Ni": -1.05, "Si": 0.0}}}, "values": {"migration barrier, eV": {"r²SCAN": 1.23, "PBEsol": 1.12, "RPBE": 1.05, "optB86b-vdW": 1.03}, "vacancy's formation energy, eV": {"against pure Si": {"r²SCAN": 0.17, "PBEsol": 0.71, "RPBE": 0.59, "optB86b-vdW": 0.56}, "Ni-rich (where Si vacancies cost nothing)": {"r²SCAN": 0.0, "PBEsol": 0.03, "RPBE": 0.12, "optB86b-vdW": 0.07}, "Si-rich": {"r²SCAN": 0.17, "PBEsol": 0.71, "RPBE": 0.59, "optB86b-vdW": 0.56}}, "activation energy with equilibrium vacancies, eV": {"Ni-rich (where Si vacancies cost nothing)": {"r²SCAN": 1.38, "PBEsol": 1.32, "RPBE": 1.35, "optB86b-vdW": 1.29}, "Si-rich": {"r²SCAN": 1.55, "PBEsol": 2.0, "RPBE": 1.82, "optB86b-vdW": 1.78}}, "binding energy of the lowest pair, eV": {"r²SCAN": -0.14, "PBEsol": -0.17, "RPBE": -0.18, "optB86b-vdW": -0.19}, "activation energy at a fixed concentration of vacancies, eV": {"r²SCAN": 1.38, "PBEsol": 1.29, "RPBE": 1.23, "optB86b-vdW": 1.21}, "r²SCAN binding energy of a pair 4.66 Å apart, eV": -0.14, "the path's highest hop that moves the guest": {"in which": "the guest moves 2.15 Å", "its top over the lowest pair, eV": {"r²SCAN": 0.49, "PBEsol": 0.48, "RPBE": 0.31, "optB86b-vdW": 0.39}}, "directions": "That barrier is for travel in all three dimensions.", "agreement": "r²SCAN, PBEsol, RPBE and optB86b-vdW put the migration barrier from 1.03 to 1.23 eV, a spread of 16% of r²SCAN's value."}, "rates": {"about": "Each is log₁₀ of a rate in s⁻¹, as ν exp(−E/kT) with that functional's energy. ν is 5.8 THz, the frequency in a sine-shaped well of the limiting hop's r²SCAN height, length and mass. That leaves out the entropy and the number of equivalent hops, which can add two or more decades, and an error of 0.1 eV is 0.75 decades at 400 °C.", "one pair's passages over the highest saddle": {"100 °C": {"r²SCAN": -3.9, "PBEsol": -2.4, "RPBE": -1.4, "optB86b-vdW": -1.1}, "400 °C": {"r²SCAN": 3.5, "PBEsol": 4.4, "RPBE": 4.9, "optB86b-vdW": 5.1}, "800 °C": {"r²SCAN": 7.0, "PBEsol": 7.5, "RPBE": 7.8, "optB86b-vdW": 7.9}}}, "the lowest form, in r²SCAN": {"form": "The guest is on a site of Si, 0.0 Å from its centre. Empty site: Si (4.7 Å from the guest).", "guest's nearest atoms' distances, Å": {"Ni": [2.5, 2.5, 2.5, 2.51], "Si": [2.71, 2.71, 2.71, 2.71, 2.71, 2.71]}, "guest's Bader charge, e": 0.28, "guest's Bader volume, Å³": 15.4, "guest's moment, μB": 0.0, "relaxation volume, Å³": -2.8, "atoms around the guest (x y z from it, Å)": "Ni 1.44 -1.44 1.44; Ni -1.44 1.44 1.44; Ni 1.44 1.44 -1.44; Ni -1.45 -1.45 -1.45; Si 0.00 -2.71 0.00; Si 0.00 0.00 -2.71; Si -2.71 0.00 0.00; Si 0.01 0.01 2.71; Si 2.71 0.01 0.01; Si 0.01 2.71 0.01"}, "the highest saddle, in r²SCAN": {"on a hop in which": "an atom of Si moves 2.5 Å", "that atom's nearest atoms' distances, Å": {"Ni": [2.11, 2.12]}, "guest's nearest atoms' distances, Å": {"Ni": [2.48, 2.5, 2.55, 2.56], "Si": [2.69, 2.72, 2.74, 2.75, 2.79, 2.82]}, "guest's Bader charge, e": 0.3, "guest's Bader volume, Å³": 15.9, "guest's moment, μB": 0.0, "relaxation volume, Å³": 0.4, "atoms around the guest (x y z from it, Å)": "Ni 1.55 1.23 -1.50; Ni -1.64 1.15 1.49; Ni -1.42 -1.57 -1.41; Ni 1.42 -1.57 1.44; Si 0.03 -0.12 -2.68; Si 2.71 -0.14 0.01; Si -0.02 -0.11 2.74; Si -2.74 -0.18 0.00; Si 0.03 2.45 1.34; Si 0.01 -2.82 0.02"}, "path": {"about": "Energies here are r²SCAN's with the quicker settings, over form A, which is the lowest with the final ones. These hops can be repeated without end, and each round advances the guest by 1.9 Å along [1 1 0] on average.", "forms": {"A": {"energy, eV": 0.0, "form": "The guest is on a site of Si, 0.0 Å from its centre. Empty site: Si (4.7 Å from the guest)."}, "B": {"energy, eV": 0.01, "form": "The guest is on a site of Si, 0.27 Å from its centre. Empty site: Si (2.4 Å from the guest)."}, "C": {"energy, eV": 0.13, "form": "The guest is on a site of Si, 0.01 Å from its centre. Empty site: Si (3.8 Å from the guest)."}}, "hops": [{"from": "B", "to": "C", "in which": "an atom of Si moves 2.5 Å", "top, eV": 1.24}, {"from": "C", "to": "B", "in which": "an atom of Si moves 2.5 Å", "top, eV": 1.24}, {"from": "B", "to": "B", "in which": "the guest moves 2.15 Å", "top, eV": 0.51}]}, "notes_on_the_results": {"doubts": ["A host atom's hop limits the path, and atoms can take wrong sites well under its top. Cycles with two host atoms on wrong sites weren't tried, so the barrier is an upper bound."]}, "run_times": ["r²SCAN relaxation of the perfect supercell, in our DFT code (192 atoms): 103 s on 16 vCPUs (AMD EPYC).", "r²SCAN single points at the full cutoff, on the fine mesh with a search for lower electronic states, and on the coarse mesh, in our DFT code, 6 runs (191 to 192 atoms): 65 to 77 s each on one H100.", "single points in PBEsol, RPBE, optB86b-vdW, in our DFT code, 4 runs (191 to 192 atoms): 13 to 29 s each on one H100.", "relaxations of a reference crystal or molecule in each functional, in our DFT code, 8 runs (1 to 8 atoms): 6 to 19 s each on 8 vCPUs (AMD EPYC).", "a search for forms and paths with the learned potential PET-MAD-S 1.6, which only proposes structures (191 atoms): 933 s on 16 vCPUs (AMD EPYC).", "a stretch of the search for the lowest path, which is many r²SCAN relaxations and elastic bands, in our DFT code (191 atoms): 80 s on one H100.", "a search for single sites' forms with the learned potential PET-MAD-S 1.6, which only proposes structures, 2 runs (191 to 192 atoms): 264 to 417 s each on 8 vCPUs (AMD EPYC).", "r²SCAN relaxations of one site, in our DFT code, 2 runs (191 to 192 atoms): 165 to 251 s each on 8 vCPUs (AMD EPYC, AMD EPYC 9755)."]}